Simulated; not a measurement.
{"formula": "Li4Sm3YSe8", "space_group": "R-3m", "property": "relaxed structure and formation energy", "method": {"name": "r²SCAN", "program": "our DFT code", "known_error": "On compounds of trivalent lanthanides with 4f in the core in our tests, it missed measured volumes by 1.5% and five formation enthalpies by 0.1 eV per atom on average. Its competing phases and elements may have used any of our builds. Put on one zero, their energies agreed within 0.13 meV per atom in nine of ten, but about one magnetic run in fifty ended in another state."}, "notes": ["A learned potential took the relaxation's first steps, and DFT finished it. No distortion of lower symmetry was looked for, except any that an order of spins or orbitals brings, so the crystal may be unstable against one.", "The hull is built from a list of measured and predicted phases of these elements, in the same method. Most of those were relaxed by a learned potential and then loosely by DFT, which in a few left the potential's cell as it was.", "A label such as Li1 counts that element's sites, in the structure's order.", "Our list of phases has no other structure of this formula, so none was compared.", "Sm is calculated as trivalent, with its 4f electrons held in the core, so their moment and levels are left out. Its PAW file is pslibrary's, regenerated with an added f projector that was set by agreement with VASP.", "Holding 4f in the core leaves false steps in formation energy from one lanthanide to the next. The energy above the hull mostly cancels these steps. A frozen 4f shell overstates the lanthanides' contraction. In our r²SCAN tests against measured cells, insulators' volumes were typically 2% too large with Pr or Nd and 1 to 2% too small with Dy to Tm, against 0.5% too large with Y, La or Lu. Sm's empty 4f level may really lie below the conduction band, and narrow the gap.", "The gap in r²SCAN is typically 20 to 30% too narrow, by our tests."], "caution": "Some of these results are doubtful; see the notes after them.", "values": {"formation_energy_eV_per_atom": -1.945, "energy_above_hull_meV_per_atom": 1, "band_gap_eV": 1.82, "density_g_per_cm3": 5.19, "volume_Å3_per_atom": 23.97, "magnetic_order_without_4f_moments": "none", "dimensions_of_bonding": 3, "is_polar": false, "nearest_neighbours_Å": {"Li–Se": 2.86, "Y–Se": 2.87, "Sm–Se": 2.91}, "neighbours": {"Li1": "6 Se at 2.89 Å [LiSe₆ octahedron]", "Li2": "6 Se at 2.86 Å [LiSe₆ octahedron]", "Sm": "6 Se at 2.91 Å [SmSe₆ octahedron]", "Y": "6 Se at 2.87 Å [YSe₆ octahedron]", "Se1": "3 Li at 2.86 Å and 3 Sm at 2.91 Å", "Se2": "3 Li (2 at 2.86 and 1 at 2.89 Å), 1 Y at 2.87 Å and 2 Sm at 2.91 Å"}, "lowest_mixture_of_other_formulas": [{"formula": "LiSmSe2", "space_group": "R-3m", "share_of_atoms": 0.75, "formation_energy_eV_per_atom": -1.942, "structure_is_by_analogy": true}, {"formula": "LiYSe2", "space_group": "R-3m", "share_of_atoms": 0.25, "formation_energy_eV_per_atom": -1.961, "structure_is_from": "the Materials Project"}], "energy_above_that_mixture_meV_per_atom": 1}, "structure": {"cell": {"a": 8.246, "c": 19.537}, "sites": [["Li", "3a", 0, 0, 0], ["Li", "9e", 0.5, 0, 0], ["Sm", "9d", 0.5, 0, 0.5], ["Y", "3b", 0, 0, 0.5], ["Se", "6c", 0, 0, 0.252], ["Se", "18h", 0.1645, 0.8355, 0.5847]], "relaxed_in": "r²SCAN", "before_relaxation": {"source": "a calculated one from the Alexandria database", "space_group": "R-3m", "cell": {"a": 8.272, "c": 19.559}, "sites": [["Li", "3a", 0, 0, 0], ["Li", "9e", 0.5, 0, 0], ["Sm", "9d", 0.5, 0, 0.5], ["Y", "3b", 0, 0, 0.5], ["Se", "6c", 0, 0, 0.2526], ["Se", "18h", 0.1645, 0.8355, 0.5853]]}}, "notes_on_the_results": {"notes": ["Through its 6 Se, Li1 shares edges with 6 Li and 6 Sm, and corners with 6 Y. Through its 6 Se, Li2 shares edges with 6 Li, 4 Sm and 2 Y, and corners with 6 Sm. Through its 6 Se, Sm shares edges with 6 Li, 4 Sm and 2 Y, and corners with 6 Li. Through its 6 Se, Y shares edges with 6 Li and 6 Sm, and corners with 6 Li.", "The formation energy is relative to bcc Li, rhombohedral Sm, hcp Y (ferromagnetic in r²SCAN, unlike the real metal; the moments lower that metal by about 40 meV per Y atom) and trigonal Se.", "No moments survive from a start with parallel spins.", "Whether the band gap is direct is left open, since the calculated cell is nearly 4 copies of a smaller one, whose bands it folds together."]}, "run_times": {"relaxation_and_ground_state": ["The learned potential PET-OMat, first guess at the structure, which DFT may not use (16 atoms): 11 s on 4 vCPUs (AMD EPYC).", "Our DFT code, r²SCAN single point, 2 runs (16 atoms): 16 s (3×3×3 k-mesh, spin-polarised) and 19 s (5×5×5 k-mesh) on 4 vCPUs (Intel Xeon).", "Our DFT code, r²SCAN relaxation (16 atoms, 3×3×3 k-mesh, 6 steps): 16 s on 4 vCPUs (Intel Xeon).", "Our DFT code, r²SCAN single point with band energies (16 atoms, 3×3×3 k-mesh, bands at 35 k-points): 10 s on 16 vCPUs (Intel Xeon).", "Our DFT code, r²SCAN single point with band energies (16 atoms, 3×3×3 k-mesh, bands at 3 k-points): 11 s on 4 vCPUs (Intel Xeon).", "Together these used 7.5 vCPU-minutes."]}}